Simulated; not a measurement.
{"series": "The ions of VCl₄₋ₙ(NEtMe)ₙ, in the gas", "what_changes": "the number of Cl ligands that NEtMe replaces, n", "about": "These values are gathered from the members' own records, and the series may have further members that aren't given here. A pair of members is compared in the methods that have both. The methods disagree on it if two put it in opposite orders, each by more than any stated margin, and it's otherwise too close to tell if one is within that margin. Signs are counted likewise. A percentage is null where the mean size is within the margin. Agreement between methods doesn't show that they're right.", "quantities": [{"quantity": "the vertical ionisation energy, in eV", "methods_and_checks": ["Single points in PySCF, in a triple-zeta basis with diffuse functions (quadruple zeta for CCSD(T)), on ωB97X-D3(BJ) structures, with a shared spin–orbit shift and, unless the value is vertical, zero-point energy. A member may never have been made. The check that follows covers only the members that are marked as within it. On 24 measured vertical ionisation energies of transition metals' compounds (d⁰ and d¹⁰ halides and oxides, metallocenes and two carbonyls), ωB97M-V is off by a mean of 0.22 eV (2.3%), which passes the limit of 5% that was set beforehand, as do its trends."], "members": [{"member": "VCl4", "note": "ωB97M-V is 0.75 eV from CCSD(T) for this value, so the main value is unsure. CCSD(T) is unsure, since its triples move it by 1.27 eV for this value.", "ωB97M-V": 9.72, "PBE0-D3(BJ)": 9.44, "r²SCAN-D4": 8.86, "B2GP-PLYP-D3(BJ)": 8.36, "CCSD(T)": 8.97}, {"member": "V(NEtMe)4", "ωB97M-V": 6.76, "PBE0-D3(BJ)": 6.52, "r²SCAN-D4": 6.1, "B2GP-PLYP-D3(BJ)": 5.67}], "agreement": {"margin": 0.05, "all methods": {"on_each_member's_sign": {"agree": 2, "disagree": 0}, "on_each_pair's_order": {"agree": 1, "disagree": 0}}, "PBE0-D3(BJ) against ωB97M-V": {"on_each_member's_sign": {"agree": 2, "disagree": 0}, "on_each_pair's_order": {"agree": 1, "disagree": 0}, "mean_difference": -0.26, "mean_absolute_difference_as_percent_of_the_mean_size": 3.2, "mean_absolute_difference_in_changes_between_members_as_percent_of_their_mean_size": 1.4}, "r²SCAN-D4 against ωB97M-V": {"on_each_member's_sign": {"agree": 2, "disagree": 0}, "on_each_pair's_order": {"agree": 1, "disagree": 0}, "mean_difference": -0.76, "mean_absolute_difference_as_percent_of_the_mean_size": 9.2, "mean_absolute_difference_in_changes_between_members_as_percent_of_their_mean_size": 6.8}, "B2GP-PLYP-D3(BJ) against ωB97M-V": {"on_each_member's_sign": {"agree": 2, "disagree": 0}, "on_each_pair's_order": {"agree": 1, "disagree": 0}, "mean_difference": -1.23, "mean_absolute_difference_as_percent_of_the_mean_size": 14.9, "mean_absolute_difference_in_changes_between_members_as_percent_of_their_mean_size": 9.1}}}, {"quantity": "the adiabatic ionisation energy, in eV", "methods_and_checks": ["Single points in PySCF, in a triple-zeta basis with diffuse functions (quadruple zeta for CCSD(T)), on ωB97X-D3(BJ) structures, with a shared spin–orbit shift and, unless the value is vertical, zero-point energy. A member may never have been made. Each ion has the lowest form that any start reached. Other isomers weren't searched for, and may lie lower. The check that follows covers only the members that are marked as within it. On 23 measured adiabatic ionisation energies of transition metals' compounds (small oxides, carbonyls, Cp compounds and three monofluorides), ωB97M-V is off by a mean of 0.22 eV (2.9%), which passes the limit of 5% that was set beforehand, as do its trends."], "members": [{"member": "VCl4", "note": "ωB97M-V is 0.60 eV from CCSD(T) for this value, so the main value is unsure. CCSD(T) is unsure, since its triples move it by 1.00 eV for this value.", "ωB97M-V": 9.51, "PBE0-D3(BJ)": 9.27, "r²SCAN-D4": 8.8, "B2GP-PLYP-D3(BJ)": 8.42, "CCSD(T)": 8.9}, {"member": "V(NEtMe)4", "ωB97M-V": 5.93, "PBE0-D3(BJ)": 5.75, "r²SCAN-D4": 5.34, "B2GP-PLYP-D3(BJ)": 4.87}], "agreement": {"margin": 0.05, "all methods": {"on_each_member's_sign": {"agree": 2, "disagree": 0}, "on_each_pair's_order": {"agree": 1, "disagree": 0}}, "PBE0-D3(BJ) against ωB97M-V": {"on_each_member's_sign": {"agree": 2, "disagree": 0}, "on_each_pair's_order": {"agree": 1, "disagree": 0}, "mean_difference": -0.21, "mean_absolute_difference_as_percent_of_the_mean_size": 2.7, "mean_absolute_difference_in_changes_between_members_as_percent_of_their_mean_size": 1.7}, "r²SCAN-D4 against ωB97M-V": {"on_each_member's_sign": {"agree": 2, "disagree": 0}, "on_each_pair's_order": {"agree": 1, "disagree": 0}, "mean_difference": -0.65, "mean_absolute_difference_as_percent_of_the_mean_size": 8.4, "mean_absolute_difference_in_changes_between_members_as_percent_of_their_mean_size": 3.4}, "B2GP-PLYP-D3(BJ) against ωB97M-V": {"on_each_member's_sign": {"agree": 2, "disagree": 0}, "on_each_pair's_order": {"agree": 1, "disagree": 0}, "mean_difference": -1.07, "mean_absolute_difference_as_percent_of_the_mean_size": 13.9, "mean_absolute_difference_in_changes_between_members_as_percent_of_their_mean_size": 0.8}}}, {"quantity": "the adiabatic electron affinity, in eV", "methods_and_checks": ["Single points in PySCF, in a triple-zeta basis with diffuse functions (quadruple zeta for CCSD(T)), on ωB97X-D3(BJ) structures, with a shared spin–orbit shift and, unless the value is vertical, zero-point energy. A member may never have been made. Each ion has the lowest form that any start reached. Other isomers weren't searched for, and may lie lower. The check that follows covers only the members that are marked as within it. On 36 measured adiabatic electron affinities of transition metals' compounds (mostly oxides and carbonyls, with only two halides), ωB97M-V is off by a mean of 0.20 eV (9.8%), which passes the limit of 12% that was set beforehand, as do its trends."], "members": [{"member": "VCl4", "note": "ωB97M-V is 0.41 eV from CCSD(T) for this value, so the main value is unsure. CCSD(T) is unsure, since its triples move it by 0.87 eV for this value.", "ωB97M-V": 4.28, "PBE0-D3(BJ)": 3.98, "r²SCAN-D4": 3.58, "B2GP-PLYP-D3(BJ)": 3.73, "CCSD(T)": 3.87}, {"member": "V(NEtMe)4", "ωB97M-V": 0.77, "PBE0-D3(BJ)": 0.52, "r²SCAN-D4": 0.28, "B2GP-PLYP-D3(BJ)": 0.2}], "agreement": {"margin": 0.05, "all methods": {"on_each_member's_sign": {"agree": 2, "disagree": 0}, "on_each_pair's_order": {"agree": 1, "disagree": 0}}, "PBE0-D3(BJ) against ωB97M-V": {"on_each_member's_sign": {"agree": 2, "disagree": 0}, "on_each_pair's_order": {"agree": 1, "disagree": 0}, "mean_difference": -0.275, "mean_absolute_difference_as_percent_of_the_mean_size": 10.9, "mean_absolute_difference_in_changes_between_members_as_percent_of_their_mean_size": 1.4}, "r²SCAN-D4 against ωB97M-V": {"on_each_member's_sign": {"agree": 2, "disagree": 0}, "on_each_pair's_order": {"agree": 1, "disagree": 0}, "mean_difference": -0.595, "mean_absolute_difference_as_percent_of_the_mean_size": 23.6, "mean_absolute_difference_in_changes_between_members_as_percent_of_their_mean_size": 6.0}, "B2GP-PLYP-D3(BJ) against ωB97M-V": {"on_each_member's_sign": {"agree": 2, "disagree": 0}, "on_each_pair's_order": {"agree": 1, "disagree": 0}, "mean_difference": -0.56, "mean_absolute_difference_as_percent_of_the_mean_size": 22.2, "mean_absolute_difference_in_changes_between_members_as_percent_of_their_mean_size": 0.6}}}, {"quantity": "the peak of the total cross section for ionisation by electrons, in Å²", "methods_and_checks": ["The binary-encounter-Bethe (BEB) model, on PySCF's Hartree–Fock orbitals with its threshold moved to DFT's ionisation energy, or on G₀W₀'s levels from ωB97X-D3(BJ). Both have core potentials beyond Ne. On 1 measured peak cross section of a transition metal's compound, BEB on Hartree–Fock's levels is off by 0.30 Å² (2.0%), but that is too few to judge."], "members": [{"member": "VCl4", "BEB on Hartree–Fock's levels": 14.3, "BEB on G₀W₀'s levels": 16.6}, {"member": "V(NEtMe)4", "BEB on Hartree–Fock's levels": 44.6, "BEB on G₀W₀'s levels": 52.5}], "agreement": {"BEB on G₀W₀'s levels against BEB on Hartree–Fock's levels": {"on_each_member's_sign": {"agree": 2, "disagree": 0}, "on_each_pair's_order": {"agree": 1, "disagree": 0}, "mean_difference": 5.1, "mean_absolute_difference_as_percent_of_the_mean_size": 17.3, "mean_absolute_difference_in_changes_between_members_as_percent_of_their_mean_size": 18.5}}}, {"quantity": "the mean static electronic polarisability, in Å³", "methods_and_checks": ["ωB97M-V without its VV10 term, in PySCF, with all electrons in x2c-TZVPPall and diffuse functions. The polarisability is the electronic part alone, from the dipole in small static fields. The check that follows covers only the members that are marked as within it. On 16 measured polarisabilities (of hydrides, halides, three metallocenes and OsO4), ωB97M-V is off by a mean of 0.31 Å³ (3.6%), which passes the limit of 6% that was set beforehand, as do its trends."], "members": [{"member": "VCl4", "ωB97M-V": 14.3}, {"member": "V(NEtMe)4", "ωB97M-V": 34.5}]}]}